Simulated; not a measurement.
{"formula": "Ca3Ge2As4", "space_group": "P2_1/c", "property": "effective masses", "method": {"name": "r²SCAN without spin–orbit coupling or phonons, as the bare bands' conductivity masses, averaged over each edge's carriers at 300 K", "program": "The DFT code and BoltzTraP2 26.3.1", "known_error": "In our tests against HSE06 with spin–orbit coupling, r²SCAN's mean masses were 8% off for the electrons of 12 semiconductors and 13% off for the holes of nine, which were mostly too light."}, "notes": ["A carrier's mass is the harmonic mean over directions.", "The distance to the next band is the least at one k-point, among the states within 0.1 eV of the edge.", "Coordinates of k are in the reciprocal axes of the conventional cell."], "values": {"electron_mass_mₑ": 0.6, "electron_masses_by_direction_mₑ": {"at 13° from the normal to the bc plane": 0.33, "at 13° from c": 0.71, "along b": 1.9}, "electron_density_of_states_mass_mₑ": 1.3, "effective_density_of_conduction_states_at_300_K_per_cm3": 3.9e+19, "conduction_bottom_at": "zone-boundary point k = (0.5, 0, −0.5)", "distance_to_the_next_conduction_band_eV": 0.0, "hole_mass_mₑ": 0.59, "hole_masses_by_direction_mₑ": {"at 12° from [101]": 0.44, "along b": 0.54, "at 12° from [10−1]": 1.0}, "hole_density_of_states_mass_mₑ": 0.62, "effective_density_of_valence_states_at_300_K_per_cm3": 1.2e+19, "valence_top_at": "Γ", "distance_to_the_next_valence_band_eV": 0.19}, "structure": {"cell": {"a": 7.311, "b": 17.932, "c": 7.271, "beta": 111.66}, "sites": [["Ca", "4e", 0.2176, 0.1833, 0.0127], ["Ca", "4e", 0.2556, 0.0583, 0.5115], ["Ca", "4e", 0.2627, 0.5616, 0.5022], ["Ge", "4e", 0.2096, 0.6271, 0.0311], ["Ge", "4e", 0.3185, 0.7409, 0.9205], ["As", "4e", 0.0027, 0.5595, 0.7453], ["As", "4e", 0.03, 0.6862, 0.2238], ["As", "4e", 0.4857, 0.1954, 0.7684], ["As", "4e", 0.4946, 0.0659, 0.2526]], "relaxed_in": "r²SCAN", "starting_structure": "a measured one from the Crystallography Open Database"}, "ground_state": {"method": "r²SCAN", "program": "dft", "energy_above_hull_meV_per_atom": 0, "magnetic_order": "none"}, "notes_on_the_results": {"notes": ["Two bands meet at the conduction bottom.", "The remaining notes are on the crystal's structure and ground state.", "At its size, the gap in r²SCAN is typically 20 to 40% too narrow, by our tests, and can be under half the real one."]}, "run_times": {"this_property": ["r²SCAN single point with band energies, 7 runs (36 atoms, 24 k-points): from 21 s (bands at 1 k-point) to 2.5 min (bands at 320 k-points) on 16 vCPUs (AMD EPYC), summing to 12 min.", "BoltzTraP2, band interpolation and Boltzmann transport (36 atoms, 8 bands, 671 irreducible k-points): 12 s on 4 vCPUs (AMD EPYC).", "Together these used 3.3 vCPU-hours."]}}